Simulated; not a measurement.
{"formula": "Mg2GaAs", "space_group": "R-3m", "property": "electric field gradients and quadrupole couplings", "method": {"name": "r²SCAN", "program": "dft", "known_error": "In our tests on 74 crystals, 83 quadrupole couplings of various elements lay typically 10% from the measured ones, and within 25% four times in five, though small ones can be far off."}, "notes": ["The gradients are for atoms at rest. Vzz is the tensor's principal value of largest size. A coupling is the size of eQVzz/h, for the isotope's tabulated quadrupole moment Q (Stone, IAEA, INDC(NDS)-0833, 2021). A site's number counts its element's sites in the structure's order."], "caution": "Some of these results are doubtful; see the notes after them.", "structure": {"cell": {"a": 4.208, "c": 33.739}, "sites": [["Mg", "6c", 0, 0, 0.0985], ["Mg", "6c", 0, 0, 0.3052], ["Ga", "6c", 0, 0, 0.1786], ["As", "6c", 0, 0, 0.3875]], "relaxed_in": "r²SCAN", "starting_structure": "a calculated one from the Alexandria database"}, "values": {"sites": {"Mg1": {"Vzz_1e21_V_per_m2": -1.0, "asymmetry": 0.0, "isotope": "25Mg", "quadrupole_coupling_size_MHz": 4.81, "highest_NQR_line_MHz": 1.44}, "Mg2": {"Vzz_1e21_V_per_m2": 0.42, "asymmetry": 0.0, "isotope": "25Mg", "quadrupole_coupling_size_MHz": 2.03, "highest_NQR_line_MHz": 0.608}, "Ga": {"Vzz_1e21_V_per_m2": 2.75, "asymmetry": 0.0, "isotope": "69Ga", "quadrupole_coupling_size_MHz": 11.4, "highest_NQR_line_MHz": 5.68}, "As": {"Vzz_1e21_V_per_m2": 3.48, "asymmetry": 0.0, "Vzz_axis": "along c (towards a neighbouring Mg)", "isotope": "75As", "quadrupole_coupling_size_MHz": 26.2, "highest_NQR_line_MHz": 13.1}}}, "ground_state": {"method": "r²SCAN", "program": "dft", "energy_above_hull_meV_per_atom": 92, "magnetic_order": "none"}, "notes_on_the_results": {"notes": ["By Löwdin's projections, As's p orbital along the axis of Vzz holds 1.63 electrons, and the two across it 1.69 each on average. These counts move charge from anions to cations, so they compare only between sites with like neighbours, and to about 0.03 electron. In our tests an imbalance of under 0.2 electron followed the gradient poorly.", "At Mg1, Mg2 and Ga, a coarser mesh of k-points may change the gradient by up to a quarter, or by 0.04 × 10²¹ V/m² where it is small."]}, "run_times": {"this_property": ["r²SCAN single point with electric field gradients, 2 runs (8 atoms): 12 s (1,250 k-points) and 23 s (2,700 k-points) on 16 vCPUs (Intel Xeon).", "r²SCAN single point (8 atoms, 675 k-points): 28 s on 4 vCPUs (Intel Xeon).", "Together these used 11 vCPU-minutes."]}}